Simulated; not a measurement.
{"formula": "Cu2GaAlTe4", "space_group": "I-4", "property": "point defect", "of": {"defect": "Cu vacancy", "site": ["Cu", "2c", 0, 0.5, 0.25]}, "method": {"name": "r²SCAN+rVV10 supercell at one k-point, searched from several starting structures in PBEsol, corrected for its size, and set against HSE06's band edges", "program": "VASP 6.6.1, with our DFT code for the band edges and the permittivity, and pydefect 0.10.1 for the correction", "known_error": "This sort of defect wasn't checked systematically, but donors' levels deeper than 0.1 eV were 0.4 eV from measured ones on average, and anion vacancies' 0.6 eV; formation energies were 0.5 eV off for Schottky and Frenkel pairs, nearly all in halides, and a like calculation of neutral oxygen vacancies was 0.8 eV off."}, "notes": ["Charges from +1 to −1 were calculated, in a supercell of 48 atoms whose images lie 11.2 Å apart. There, at one mean-value k-point, away from Γ, VASP relaxed seven defect structures with PBEsol, and then, with r²SCAN+rVV10, the best at each charge that the defect held. A relaxation stops, often at its first step in the second functional, once it is predicted to gain under 4 meV more in the first or 8 meV in the second, and that gain is counted. One that runs out of steps may have up to 50 meV left. The size correction (after Kumagai and Oba) uses a static permittivity of 11.4 to 12.0 by axis. Of two sites it is on the one that is lowest at a charge of −1, by 0.01 eV in PBEsol. Its other charges were started only there, and on another site its levels may differ.", "The remaining notes are on the crystal's structure and ground state.", "r²SCAN+rVV10 puts Cu's and Ag's filled d levels too high, so such a compound's gap is typically 0.6 to 1.1 eV too narrow, and can close.", "With spin–orbit coupling a gap in r²SCAN+rVV10 is usually too narrow, so it needn't be nearer the real one than the gap without."], "structure": {"cell": {"a": 6.009, "c": 11.95}, "sites": [["Cu", "2a", 0, 0, 0], ["Cu", "2c", 0, 0.5, 0.25], ["Ga", "2b", 0, 0, 0.5], ["Al", "2d", 0, 0.5, 0.75], ["Te", "8g", 0.2395, 0.2497, 0.1253]], "relaxed_in": "r²SCAN+rVV10", "starting_structure": "a calculated one from the Open Quantum Materials Database"}, "values": {"host_band_gap_eV": 1.59, "stable_charges": [0, -1], "transition_levels": [{"charges": "0/-1", "above_valence_band_eV": 0.04, "below_conduction_band_eV": 1.55, "kind": "shallow acceptor"}], "formation_energy_with_fermi_level_at_valence_band_top_eV": {"0": 0.42, "-1": 0.46}, "formation_energy_with_fermi_level_in_mid_gap_eV": -0.34, "growth_for_these_energies": {"favours_the_defect": "most", "chemical_potentials_from_elements_at_0_K_eV": {"Cu": -0.26}, "in_equilibrium_with": ["solid CuGaTe₂ from the Materials Project", "solid Al₂Te₅ from the Materials Project", "solid CuAl₅Te₈ (structure by analogy)"]}, "opposite_growth": {"chemical_potentials_from_elements_at_0_K_eV": {"Cu": 0.0}, "in_equilibrium_with": ["elemental Cu"], "adds_to_formation_energy_eV": 0.26}}, "ground_state": {"method": "r²SCAN+rVV10", "program": "our DFT code", "energy_above_hull_meV_per_atom": 1, "magnetic_order": "none"}, "notes_on_the_results": {"notes": ["Aligned by the mean electrostatic potential, HSE06's valence-band top lies 0.43 eV below r²SCAN+rVV10's, and its conduction-band bottom 0.18 eV above r²SCAN+rVV10's, whose gap is 0.98 eV with the supercell's settings. These values leave out spin–orbit coupling, which narrows the ground state's gap by 0.16 eV. Unless it is said below, a deep level stays put while those edges move, so its depth changes by that edge's shift.", "The level (0/−1) is shallow: no deeper state of its hole was found by a search that began in PBEsol, and a hydrogen-like model with a calculated band mass of 0.38 free-electron masses binds it by roughly 0.038 eV.", "At a charge of −1, its 4 nearest Te (at first 2.56 Å away) move about 0.15 Å inwards.", "With the Fermi level less than 1.13 eV below the conduction-band bottom its energy is below zero, so it would form until it had pushed the Fermi level back."]}, "run_times": {"this_property": ["Our DFT code, r²SCAN single point, 2 runs (8 atoms): 13 s (4×4×4 k-mesh) and 22 s (200 k-points) on 4 vCPUs.", "Our DFT code, r²SCAN single point with band energies, 3 runs (8 atoms): from 12 s (5×5×5 k-mesh, bands at 4 k-points) to 27 s (4×4×4 k-mesh, bands at 62 k-points) on 4 vCPUs (AMD EPYC), summing to 55 s.", "Our DFT code, HSE06 single point with band energies (8 atoms, 75 k-points, bands at 4 k-points): 96 s on 16 vCPUs (AMD EPYC).", "Our DFT code, r²SCAN DFPT Γ-point phonons, permittivity and Born charges with their ground state (8 atoms, 5×5×5 k-mesh, 8×8×8 k-mesh for the density and further k-points of its own for the field's response): 89 s on 16 vCPUs (AMD EPYC).", "pydefect, finite-size charge corrections, 6 runs: 2 to 3 s each on 4 vCPUs (Intel Xeon), summing to 13 s.", "Its runs, timed or not, include those on the perfect crystal, and any on an element, but not those behind its hull of competing phases."]}}